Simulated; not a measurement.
{"formula": "HfZrFe", "space_group": "C2/m", "property": "magnetic ordering temperature, exchange couplings and magnons", "method": {"name": "r²SCAN linear response, with a classical Monte Carlo", "program": "The DFT code and UppASD 6.0.2"}, "notes": ["The spins are turned slightly, with all the electrons free to relax, and the energy is mapped on E = −Σ J e·e over pairs of unit vectors, so a positive J favours parallel spins.", "The model leaves out anisotropy, which can hold a collinear order against a small gain.", "The Curie–Weiss temperature is much rougher than an ordering temperature, and can have the wrong sign where couplings compete.", "A coupling's neighbours are the number of such pairs that an atom of its first site has, on average.", "The values leave out spin–orbit coupling.", "The remaining notes are on the crystal's structure and ground state.", "r²SCAN puts the magnetic metals Cr, Fe and Co too low in energy beside many of their compounds, so one that has been made can seem unstable, most of all where that element is among its competing phases.", "r²SCAN can give a metal moments that are too large, or that the real one lacks, and can choose the wrong order."], "caution": "Some of these results are doubtful; see the notes after them.", "structure": {"cell": {"a": 10.973, "b": 3.299, "c": 7.469, "beta": 123.65}, "sites": [["Hf", "4i", 0.0886, 0, 0.3794], ["Zr", "4i", 0.3405, 0, 0.9288], ["Fe", "4i", 0.3647, 0, 0.3185]], "relaxed_in": "r²SCAN", "starting_structure": "a calculated one from the Alexandria database"}, "values": {"neel_temperature_K": null, "mean_field_temperature_K": null, "curie_weiss_temperature_K": 333, "model_keeps_the_order": false, "magnon_bandwidth_meV": null, "mean_spins_with_what_they_induce_μB": {"Fe": 0.92}, "chief_couplings": [{"pair": "Fe–Fe", "distance_Å": 2.69, "neighbours": 1, "spins": "parallel", "J_meV": 25.2}, {"pair": "Fe–Fe", "distance_Å": 3.3, "neighbours": 2, "spins": "parallel", "J_meV": 27.3}, {"pair": "Fe–Fe", "distance_Å": 4.26, "neighbours": 2, "spins": "parallel", "J_meV": -5.9}, {"pair": "Fe–Fe", "distance_Å": 4.29, "neighbours": 2, "spins": "opposed", "J_meV": -11.9}, {"pair": "Fe–Fe", "distance_Å": 6.6, "neighbours": 2, "spins": "parallel", "J_meV": 7.7}, {"pair": "Fe–Fe", "distance_Å": 6.86, "neighbours": 1, "spins": "parallel", "J_meV": 19.8}]}, "ground_state": {"method": "r²SCAN", "program": "dft", "energy_above_hull_meV_per_atom": 161, "magnetic_order": "antiferromagnetic"}, "notes_on_the_results": {"notes": ["In this calculation it is a metal. The moments on Hf (0.17 μB) and Zr (0.30 μB) count as induced, and not as spins. Induced moments are by Hirshfeld's partitioning.", "All of one atom's couplings add up to: Fe +120 meV. In such a sum each counts as positive where it favours this order. The model fades them out between 12 and 24 Å, and each sum is of the faded ones, though the chief couplings are given whole. In the model, parallel spins lie 17 meV per spin above this order, with the structure held.", "Cooled in UppASD, the model ends in a spiral or canted state, 1.1 meV per spin below this order. That gain is 1.7% of the cooled state's energy. In that state the Fe–Fe pairs at 2.69 Å that are parallel in this order have a mean cosine of +0.72, and the Fe–Fe pairs at 4.29 Å that are opposed in this order have a mean cosine of −0.79.", "In a classical Monte Carlo (UppASD) the cooled state orders at 293 K, against 474 K in mean field. Since that state isn't the collinear order that was calculated, neither of its temperatures is given as a value. Couplings from small turns may not hold so far from the calculated order, so they suggest only that turning some spins would lower it. Moments this small change their size as they turn, which the model leaves out, so the temperatures may be wrong by a factor of two or more.", "The response is on a k-mesh of 400 points, with a smearing of 0.1 eV.", "A metal's distant couplings converge slowly. In our test on 142 metals of up to 16 atoms, by the force theorem, a k-mesh 1.5 times as fine, with the couplings faded out by 36 Å, changed the mean-field temperature by a median 1%. It changed those stiffnesses and magnon speeds that we would give as values by a median 3%, and one in ten by over 14%, and it reversed the order's stability against small turns in 9 of the metals."]}, "run_times": {"this_property": ["r²SCAN single point (12 atoms, 72 k-points, spin-polarised, light settings): 29 s on 4 vCPUs (Intel Xeon).", "r²SCAN single point with exchange couplings (12 atoms, 400 k-points, spin-polarised): 7.1 min on 16 vCPUs (Intel Xeon).", "UppASD, classical Heisenberg Monte Carlo temperature scan with the model's ground state (4 spins and 2,050 couplings per cell, supercells of some thousands of spins): 46 min on 2 vCPUs (Intel Xeon).", "Together these used 3.5 vCPU-hours."]}}